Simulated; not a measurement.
{"material": "amorphous SiO₂/largely crystalline HfO₂ with an oxide layer of 75% Nb and 25% Te", "family": "dipole layers between amorphous silica and largely crystalline hafnia", "design": {"dopant": "Te", "codopant": "Nb", "share": 75}, "added_cations_1e14_per_cm2": {"Nb": 5.44, "Te": 1.81}, "method": "Learned potentials made this structure. NEP89 quenched the two films, and PET-MAD relaxed them, and then, with every mass set to 25 u, melted the middle of the stack at 5000 K, held it at 3200 K for 4.5 ps, cooled it to 1400 K in 9 ps and then to 100 K, and relaxed it. r²SCAN at 500 eV (PAW, Γ point, dipole correction) then relaxed it for up to 12 steps, towards 0.12 eV/Å. Atoms tagged 0 stayed where the potentials put them, and those tagged 2 moved as one body. The undoped stacks' and crystalline oxides' values were calculated beforehand in the DFT code, with the same PAW files. A threshold shift is the vacuum step of a blank, which is the same stack with a layer of HfO₂, less this stack's.", "check_against_measurements": "This method missed its check: for six elements, differences between mean shifts were 0.32 V off, where 0.25 was allowed and predicting no change gives 0.44. That supports a large change's direction, and not its size. The other quantities are unchecked. No measured shift was compared for Nb. No measured shift was compared for Te.", "limits": "There is no silicon channel, gate metal or fixed charge, and the layer was put at the interface by hand. The potentials have no explicit long-range electrostatics. PET-MAD's energies favour large dipoles more than r²SCAN's do, so it probably exaggerates differences between layers. The slab's free faces can set its gap. The melt's height is fixed by an assumed volume for each oxide, which the added thickness mostly repeats.", "note": "This is one small glass. Its step scatters from glass to glass by 0.6 to 1.2 V, depending on the layer, so only the mean of many is a prediction. A state's shares are as the DFT code divides it among the atoms, and another division would give other shares.", "zero_of_the_shifts": "The blank only adds HfO₂ to HfO₂, which should shift nothing, yet its vacuum step lies 0.26 ± 0.05 V from that of the stack with no layer, for an unknown cause. So the zero of these shifts is unsure by about that much, and those from the blank were mostly more negative than the measured ones.", "threshold_shift_of_all_cells_V": {"mean": -0.487, "standard_error": 0.064, "cells": 126, "mean_from_the_stack_with_no_layer": -0.21}, "r2SCAN": {"vacuum_step_hafnia_less_silica_eV": -0.437, "slab_gap_eV": 3.27, "highest_filled_state_shares": {"O": 0.95, "Si": 0.0, "Hf": 0.04, "Nb": 0.0, "Te": 0.0}, "lowest_empty_state_shares": {"O": 0.32, "Si": 0.01, "Hf": 0.02, "Nb": 0.57, "Te": 0.08}, "threshold_shift_V": -1.148, "largest_force_left_eV_per_angstrom": 0.094, "dopants": {"Nb": {"effective_coordination_number": 4.76, "oxygen_bond_angstrom": 1.929, "share_of_its_oxygens_on_Si": 0.07, "share_of_its_oxygens_on_Hf": 0.56}, "Te": {"effective_coordination_number": 2.99, "oxygen_bond_angstrom": 1.864, "share_of_its_oxygens_on_Si": 0.0, "share_of_its_oxygens_on_Hf": 0.17}}, "Si_O_Si_bridges": 47, "oxygens_on_one_Si": 2, "O_O_bonds": 0}, "structure_from_the_learned_potentials": {"cell_angstrom": [10.5, 10.5, 30.0], "elements": "O O Si O O O O Si O O O Si O O O Si O Si Si O O O O O O O Si O Si Si O O O Si O O Si O Si O Si O O O O Si O O Si O Si O O O O Si O O Si O O Si Si O O Si Si O Si Si O O O Hf O Hf O Hf Hf Hf Hf Hf O O O O O Hf O O O O O O O Hf O Hf O Hf O Hf O O Hf O Hf O Hf O O O Hf O O O O Hf O O O O O Hf O Hf Hf O O O Hf O Hf O O O O Hf O Hf O O O O O Nb Te O O O Nb O O O O Nb Nb O Te O O O O O O Nb O O Nb O O", "tags": "011101100111100111110100110110010101000001100110000011000111101100001101111222121222221211121211222122211122121111222122121211211211111122222121111111111111111111111111111", "positions_angstrom": [[8.967, 6.445, 8.312], [10.204, 0.076, 13.26], [1.459, 3.494, 12.055], [5.032, 6.78, 9.896], [9.405, 0.626, 8.199], [8.704, 6.31, 12.536], [9.206, 4.858, 10.393], [9.169, 3.607, 6.444], [5.308, 5.463, 5.485], [5.554, 3.108, 12.926], [8.356, 9.076, 12.239], [7.84, 7.571, 11.937], [3.777, 8.051, 11.853], [7.286, 8.563, 8.076], [1.901, 3.538, 7.726], [1.24, 0.615, 13.305], [7.152, 0.001, 9.703], [2.042, 4.347, 9.112], [8.795, 10.474, 9.529], [2.858, 9.637, 9.939], [4.008, 9.13, 7.565], [3.626, 4.721, 9.286], [6.119, 5.39, 7.917], [0.86, 5.498, 8.986], [4.936, 10.375, 11.409], [7.673, 1.153, 12.807], [3.455, 10.267, 8.561], [8.034, 3.704, 12.345], [3.472, 9.606, 11.446], [6.698, 5.622, 6.366], [3.082, 10.198, 5.403], [9.362, 0.646, 10.877], [2.336, 0.606, 7.737], [8.874, 0.12, 12.351], [7.866, 4.524, 6.018], [1.16, 1.993, 12.498], [9.377, 0.523, 6.572], [7.292, 7.122, 6.01], [1.704, 3.716, 6.123], [3.676, 7.601, 5.27], [1.979, 0.696, 6.142], [2.374, 10.168, 12.522], [6.255, 7.477, 12.323], [3.804, 6.419, 7.45], [4.608, 0.813, 9.083], [4.398, 4.226, 13.101], [6.313, 2.131, 10.774], [8.884, 2.026, 6.119], [8.414, 7.812, 8.987], [9.402, 3.874, 8.029], [4.685, 5.792, 8.641], [0.396, 0.261, 5.994], [1.659, 3.508, 10.443], [4.465, 4.617, 14.671], [2.661, 4.949, 5.56], [9.754, 5.168, 8.934], [0.123, 4.007, 5.761], [10.468, 8.048, 14.509], [6.92, 2.521, 12.251], [4.645, 5.52, 12.17], [7.746, 7.314, 10.354], [7.172, 8.71, 6.442], [9.16, 4.828, 11.995], [2.857, 3.85, 12.787], [8.358, 9.813, 6.073], [4.127, 9.036, 5.949], [3.829, 6.07, 5.867], [2.122, 2.226, 5.566], [4.937, 6.951, 11.51], [5.771, 0.699, 10.23], [5.762, 9.239, 5.776], [9.438, 8.968, 9.419], [3.886, 7.118, 20.981], [7.148, 3.223, 19.466], [1.606, 10.0, 18.685], [3.843, 9.428, 23.196], [0.341, 5.547, 24.675], [2.09, 1.592, 24.299], [1.618, 6.028, 17.499], [7.338, 4.184, 23.206], [5.519, 6.035, 20.635], [2.091, 6.844, 24.304], [9.081, 5.594, 22.724], [7.343, 7.992, 24.73], [9.079, 0.344, 22.712], [0.341, 7.99, 24.726], [3.839, 10.186, 20.977], [0.34, 4.181, 23.201], [7.388, 1.731, 20.841], [0.181, 4.438, 12.486], [5.675, 4.67, 19.076], [5.594, 8.314, 22.915], [3.867, 4.501, 21.004], [2.09, 5.593, 22.72], [7.256, 7.025, 20.966], [0.284, 8.432, 19.332], [7.338, 2.739, 24.728], [7.34, 9.43, 23.196], [9.087, 3.068, 22.912], [8.997, 5.91, 20.632], [9.09, 8.314, 22.912], [0.34, 9.429, 23.197], [7.335, 0.297, 24.67], [0.079, 4.375, 20.94], [9.15, 1.192, 17.331], [0.381, 9.668, 21.029], [9.086, 1.594, 24.298], [5.589, 3.068, 22.914], [2.03, 0.433, 20.501], [5.592, 5.596, 22.722], [5.23, 2.191, 19.639], [5.464, 6.856, 15.961], [0.604, 3.187, 19.395], [9.74, 10.064, 16.266], [3.842, 0.294, 24.669], [2.092, 3.065, 22.909], [0.341, 2.737, 24.721], [9.128, 0.718, 20.636], [5.588, 0.345, 22.71], [3.841, 7.989, 24.726], [7.379, 4.427, 21.095], [2.091, 8.314, 22.912], [5.598, 9.686, 16.434], [5.592, 6.843, 24.308], [7.4, 9.664, 21.038], [3.888, 3.647, 19.047], [5.588, 1.59, 24.299], [7.615, 8.374, 14.792], [0.212, 4.583, 17.643], [0.332, 0.297, 24.668], [5.706, 0.477, 20.596], [8.413, 4.894, 18.804], [2.245, 6.123, 20.718], [9.248, 10.219, 18.921], [9.157, 2.397, 19.109], [0.394, 1.69, 20.812], [7.337, 5.547, 24.686], [9.089, 6.845, 24.308], [3.837, 2.737, 24.728], [3.841, 4.181, 23.203], [2.088, 0.342, 22.716], [2.055, 4.713, 19.211], [3.84, 5.547, 24.678], [9.037, 6.114, 15.84], [2.468, 2.196, 19.533], [5.495, 1.197, 16.795], [1.8, 7.813, 14.572], [9.088, 2.939, 16.19], [1.658, 0.723, 14.858], [7.843, 8.35, 17.409], [8.843, 4.643, 16.888], [5.76, 7.343, 19.006], [7.142, 1.723, 17.684], [4.675, 3.074, 17.128], [0.355, 6.956, 20.844], [7.158, 8.43, 19.311], [5.102, 4.949, 16.388], [0.092, 7.588, 17.34], [5.753, 8.479, 15.026], [0.66, 1.657, 17.471], [8.972, 7.58, 19.43], [5.862, 1.529, 15.163], [1.913, 6.191, 15.494], [1.99, 7.303, 18.985], [2.228, 8.89, 16.092], [9.153, 8.206, 16.127], [6.102, 10.022, 18.93], [3.48, 0.793, 17.061], [1.812, 0.243, 16.778], [6.89, 4.528, 16.583], [3.624, 5.345, 17.511]]}, "structure_after_r2SCAN": {"cell_angstrom": [10.5, 10.5, 30.0], "elements": "O O Si O O O O Si O O O Si O O O Si O Si Si O O O O O O O Si O Si Si O O O Si O O Si O Si O Si O O O O Si O O Si O Si O O O O Si O O Si O O Si Si O O Si Si O Si Si O O O Hf O Hf O Hf Hf Hf Hf Hf O O O O O Hf O O O O O O O Hf O Hf O Hf O Hf O O Hf O Hf O Hf O O O Hf O O O O Hf O O O O O Hf O Hf Hf O O O Hf O Hf O O O O Hf O Hf O O O O O Nb Te O O O Nb O O O O Nb Nb O Te O O O O O O Nb O O Nb O O", "tags": "011101100111100111110100110110010101000001100110000011000111101100001101111222121222221211121211222122211122121111222122121211211211111122222121111111111111111111111111111", "positions_angstrom": [[8.967, 6.445, 8.312], [10.202, 0.025, 13.252], [1.46, 3.456, 12.078], [5.033, 6.759, 9.906], [9.405, 0.626, 8.199], [8.7, 6.283, 12.532], [9.214, 4.847, 10.392], [9.169, 3.607, 6.444], [5.308, 5.463, 5.485], [5.553, 3.102, 12.922], [8.333, 9.056, 12.256], [7.835, 7.548, 11.946], [3.767, 8.03, 11.846], [7.286, 8.563, 8.076], [1.901, 3.538, 7.726], [1.238, 0.56, 13.331], [7.143, -0.018, 9.697], [2.037, 4.338, 9.125], [8.787, 10.47, 9.53], [2.857, 9.627, 9.932], [4.008, 9.13, 7.565], [3.62, 4.72, 9.277], [6.119, 5.39, 7.917], [0.86, 5.498, 8.986], [4.927, 10.356, 11.406], [7.671, 1.134, 12.83], [3.455, 10.267, 8.561], [8.039, 3.678, 12.334], [3.464, 9.585, 11.445], [6.698, 5.622, 6.366], [3.082, 10.198, 5.403], [9.343, 0.63, 10.887], [2.336, 0.606, 7.737], [8.864, 0.094, 12.362], [7.866, 4.524, 6.018], [1.17, 1.959, 12.546], [9.377, 0.523, 6.572], [7.292, 7.122, 6.01], [1.704, 3.716, 6.123], [3.676, 7.601, 5.27], [1.979, 0.696, 6.142], [2.367, 10.134, 12.521], [6.25, 7.448, 12.313], [3.804, 6.419, 7.45], [4.608, 0.813, 9.083], [4.39, 4.207, 13.135], [6.321, 2.102, 10.787], [8.884, 2.026, 6.119], [8.414, 7.812, 8.987], [9.402, 3.874, 8.029], [4.685, 5.792, 8.641], [0.396, 0.261, 5.994], [1.666, 3.493, 10.459], [4.469, 4.574, 14.712], [2.661, 4.949, 5.56], [9.754, 5.168, 8.934], [0.123, 4.007, 5.761], [10.42, 7.893, 14.541], [6.918, 2.499, 12.265], [4.618, 5.513, 12.21], [7.759, 7.314, 10.356], [7.172, 8.71, 6.442], [9.162, 4.803, 11.994], [2.854, 3.825, 12.809], [8.358, 9.813, 6.073], [4.127, 9.036, 5.949], [3.829, 6.07, 5.867], [2.122, 2.226, 5.566], [4.925, 6.926, 11.522], [5.765, 0.681, 10.235], [5.762, 9.239, 5.776], [9.44, 8.967, 9.409], [3.842, 6.88, 21.023], [7.11, 3.016, 19.519], [1.57, 9.804, 18.719], [3.801, 9.227, 23.248], [0.3, 5.346, 24.728], [2.048, 1.391, 24.352], [1.588, 5.837, 17.538], [7.297, 3.983, 23.258], [5.484, 5.813, 20.686], [2.05, 6.643, 24.356], [9.04, 5.393, 22.777], [7.302, 7.791, 24.783], [9.037, 0.142, 22.765], [0.299, 7.789, 24.779], [3.794, 9.997, 21.026], [0.299, 3.98, 23.254], [7.338, 1.524, 20.885], [0.178, 4.403, 12.49], [5.629, 4.459, 19.107], [5.552, 8.113, 22.968], [3.83, 4.278, 21.046], [2.048, 5.392, 22.773], [7.215, 6.833, 21.019], [0.243, 8.226, 19.384], [7.297, 2.538, 24.781], [7.299, 9.229, 23.249], [9.046, 2.867, 22.965], [8.96, 5.711, 20.685], [9.048, 8.113, 22.965], [0.298, 9.228, 23.25], [7.294, 0.096, 24.723], [0.054, 4.175, 20.989], [9.099, 0.983, 17.383], [0.339, 9.468, 21.071], [9.045, 1.392, 24.351], [5.547, 2.866, 22.967], [1.985, 0.231, 20.549], [5.55, 5.395, 22.775], [5.186, 1.971, 19.659], [5.432, 6.767, 16.094], [0.555, 2.983, 19.446], [9.654, 9.872, 16.294], [3.801, 0.093, 24.722], [2.051, 2.863, 22.962], [0.299, 2.536, 24.774], [9.08, 0.51, 20.689], [5.546, 0.143, 22.763], [3.8, 7.788, 24.779], [7.322, 4.229, 21.141], [2.049, 8.113, 22.964], [5.645, 9.617, 16.413], [5.551, 6.642, 24.361], [7.369, 9.459, 21.087], [3.846, 3.431, 19.094], [5.547, 1.389, 24.352], [7.568, 8.174, 14.814], [0.177, 4.405, 17.688], [0.291, 0.096, 24.721], [5.663, 0.264, 20.637], [8.392, 4.671, 18.863], [2.196, 5.893, 20.766], [9.208, 10.014, 18.963], [9.109, 2.176, 19.168], [0.352, 1.488, 20.857], [7.296, 5.346, 24.739], [9.048, 6.643, 24.361], [3.796, 2.535, 24.781], [3.799, 3.98, 23.256], [2.046, 0.14, 22.769], [2.018, 4.492, 19.244], [3.799, 5.345, 24.73], [9.024, 5.917, 15.862], [2.42, 1.98, 19.565], [5.45, 1.133, 16.756], [1.737, 7.661, 14.596], [9.046, 2.755, 16.248], [1.63, 0.588, 14.893], [7.794, 8.121, 17.453], [8.816, 4.454, 16.932], [5.731, 7.105, 19.044], [7.092, 1.548, 17.697], [4.586, 2.936, 17.143], [0.314, 6.755, 20.906], [7.116, 8.206, 19.368], [5.078, 4.854, 16.461], [0.052, 7.416, 17.374], [5.725, 8.333, 15.084], [0.604, 1.453, 17.512], [8.942, 7.36, 19.468], [5.794, 1.485, 15.13], [1.861, 6.057, 15.528], [1.936, 7.087, 19.037], [2.172, 8.716, 16.111], [9.106, 8.0, 16.179], [6.06, 9.785, 18.992], [3.448, 0.61, 17.07], [1.776, 0.065, 16.821], [6.847, 4.384, 16.642], [3.582, 5.209, 17.562]]}, "run_times": ["melt and quench of 2 cells with the learned potential PET-MAD, 64 runs (171 atoms): 3,088 to 7,959 s each on 4 vCPUs (AMD EPYC, Intel Xeon).", "r²SCAN relaxation, 128 runs (171 atoms): 127 to 1,144 s each on 16 vCPUs (AMD EPYC, Intel Xeon).", "HSE06 single point, 4 runs (171 atoms): 452 to 833 s each on 16 vCPUs (AMD EPYC, Intel Xeon)."]}